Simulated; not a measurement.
{"formula": "MgTe", "space_group": "Fm-3m", "property": "refractive index and optical absorption", "method": {"name": "r²SCAN+rVV10 by independent particles, moved to HSE06's gap, without excitons, local fields, phonons or spin–orbit coupling", "program": "dft", "known_error": "In our tests on 54 crystals with direct gaps over 1.2 eV, it missed the refractive index measured below the gap by 3% on average, while Abbe numbers were about a quarter too high, and absorption near the edge was often only half the measured."}, "notes": ["The onsets share the error of HSE06's gap. In our tests on 150 semiconductors to which it gave 1 to 4 eV, HSE06 missed the measured gap by 0.3 eV on average, and was up to about 1 eV too narrow in ionic ones.", "The remaining notes are on the crystal's structure and ground state.", "Without spin–orbit coupling, a narrow gap in r²SCAN+rVV10 of a compound of Sb, Te, Hg or Tl can be too wide as well as too narrow.", "With spin–orbit coupling a gap in r²SCAN+rVV10 is usually too narrow, so it needn't be nearer the real one than the gap without."], "caution": "Some of these results are doubtful; see the notes after them.", "structure": {"cell": {"a": 5.926}, "sites": [["Mg", "4a", 0, 0, 0], ["Te", "4b", 0.5, 0.5, 0.5]], "relaxed_in": "r²SCAN+rVV10", "starting_structure": "a calculated one from the Materials Project"}, "values": {"refractive_index_at_long_wavelengths": 2.76, "electronic_permittivity": 7.61, "refractive_index_at_589_nm": 3.0, "abbe_number": null, "onset_of_direct_absorption_at_1_per_μm_eV": 3.1, "onset_above_band_gap_eV": 2.02, "onset_of_direct_absorption_at_10_per_μm_eV": 3.29, "direct_absorption_at_589_nm_per_μm": 0, "efficiency_of_an_ideal_solar_cell_0.5_μm_thick_by_direct_absorption_percent": 0.9}, "ground_state": {"method": "r²SCAN+rVV10", "program": "dft", "energy_above_hull_meV_per_atom": 36, "magnetic_order": "none"}, "notes_on_the_results": {"notes": ["Every transition is moved up by 0.22 eV, which makes the least direct gap 3.10 eV, as in HSE06. The band gap in HSE06 is 1.08 eV, and without phonons nothing is absorbed between the two.", "The transition across r²SCAN+rVV10's least direct gap, at X, is allowed: its Kane energy 2|p|²/m is 8.61 eV, as a mean over polarisations. That is summed over the 2 transitions within about 0.03 eV of the lowest.", "Up to 10 eV, the mean ε₂, smoothed, has peaks of 23 at 5.0 eV and 14 at 6.0 eV.", "The index rises by 0.2217 from 656 to 486 nm, for an Abbe number of 9.1, which doesn't count, since with phonons the crystal would absorb some of that light across its indirect gap.", "Sunlight (AM1.5G) offers 44.6 mA/cm² above the band gap of 1.08 eV, of which a film 500 nm thick on a mirror, with no reflection at its front, absorbs 1.4 by direct transitions. With only the radiative loss of a perfect absorber with that gap, a film's efficiency would be 0.9%. With so indirect a gap a real film also absorbs with a phonon's help, as silicon does, and could be far more efficient.", "Spin–orbit coupling, which is left out, narrows the least direct gap by 0.26 eV, and may move the onsets by as much. A solar cell's efficiency could be far from this one.", "The remaining notes are on the crystal's structure and ground state.", "The crystal lies 36 meV per atom above another structure of this formula, a measured one (COD 1538744) in space group P6_3mc."]}, "run_times": {"this_property": ["HSE06 single point with band energies, 2 runs (2 atoms, 7×7×7 k-mesh): 8 s (bands at 1 k-point) and 11 s (bands at 3 k-points) on 16 vCPUs (AMD EPYC).", "r²SCAN+rVV10 single point with independent-particle optics, 2 runs (2 atoms, 7×7×7 k-mesh): 5 s (1 k-point for the optics, 5 empty bands) and 8 s (11 empty bands) on 4 vCPUs (AMD EPYC).", "Together these used 5.9 vCPU-minutes."]}}